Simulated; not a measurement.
{"formula": "RuPtAl2", "space_group": "P4/mmm", "property": "Bader charges", "method": {"name": "r²SCAN, with Bader's analysis of the density", "program": "our DFT code", "known_error": "In our tests on over 100 crystals, our DFT code's and VASP's mean charges of an element differed by 0.01 e in the median, and by about 0.3 e at most, in perchlorates, where our DFT code's match a calculation with all the electrons."}, "notes": ["A Bader charge is not an oxidation state: in a salt it's usually smaller, and in an alloy it also counts how the atoms share the space.", "Our own script averages the atoms' charges, and gives any maximum of the density on a bond between two like atoms of a non-metal or metalloid to those atoms.", "Electrons between the atoms, as in an electride, count as an atom's unless the density has a maximum there.", "The values leave out spin–orbit coupling."], "values": {"mean_charges_e": {"Ru": -1.92, "Pt": -2.39, "Al": 2.16}, "mean_basin_volumes_Å3": {"Ru": 21.4, "Pt": 23.5, "Al": 4.7}}, "structure": {"cell": {"a": 4.178, "c": 3.117}, "sites": [["Ru", "1a", 0, 0, 0], ["Pt", "1c", 0.5, 0.5, 0], ["Al", "2e", 0, 0.5, 0.5]], "relaxed_in": "r²SCAN", "starting_structure": "a calculated one from the Open Quantum Materials Database"}, "ground_state": {"method": "r²SCAN", "program": "our DFT code", "energy_above_hull_meV_per_atom": 0, "magnetic_order": "none"}, "run_times": {"this_property": ["Our DFT code, r²SCAN single point with Bader charges (4 atoms, 3,630 k-points): 12 s on 4 vCPUs (AMD EPYC)."]}}